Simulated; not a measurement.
{"formula": "WMo2Se2S4", "space_group": "P3m1", "property": "relaxed structure and formation energy", "method": {"name": "r²SCAN+rVV10", "program": "dft", "known_error": "On layered crystals in our tests, it missed measured formation enthalpies by 0.08 eV per atom and volumes by 1.9% on average. Its competing phases and elements may have used any of our builds. Put on one zero, their energies agreed within 0.13 meV per atom in nine of ten, but about one magnetic run in fifty ended in another state."}, "notes": ["The values with spin–orbit coupling rest on a further run, with no atom moved. All the others leave it out.", "The hull is built from a list of measured and predicted phases of these elements, in the same method. Most of those were relaxed by a learned potential and then loosely by DFT, which in a few left the potential's cell as it was.", "In our tests the cohesive energies of 22 transition metals missed by 0.4 eV per atom on average, and a compound carries its elements' errors in proportion.", "A label such as Mo1 counts that element's sites, in the structure's order.", "The formation energy is relative to bcc W, bcc Mo, trigonal Se and orthorhombic S₈.", "With spin–orbit coupling a gap in r²SCAN+rVV10 is usually too narrow, so it needn't be nearer the real one than the gap without."], "caution": "Some of these results are doubtful; see the notes after them.", "values": {"formation_energy_eV_per_atom": -0.846, "energy_above_hull_meV_per_atom": 41, "cohesive_energy_eV_per_atom": 5.08, "band_gap_eV": 0.72, "gap_is_direct": true, "least_direct_gap_eV": 0.72, "density_g_per_cm3": 6.27, "volume_Å3_per_atom": 19.48, "magnetic_order": "none", "formation_energy_with_spin_orbit_eV_per_atom": -0.837, "band_gap_with_spin_orbit_eV": 0.49, "least_direct_gap_with_spin_orbit_eV": 0.49, "dimensions_of_bonding": 2, "is_polar": true, "nearest_neighbours_Å": {"Mo–S": 2.41, "W–Se": 2.51}, "neighbours": {"W": "6 Se at 2.51 Å and 6 W at 3.21 Å [WSe₆ trigonal prism]", "Mo1 and Mo2": "6 S at 2.41 Å and 6 Mo at 3.21 Å [MoS₆ trigonal prism]", "Se1 and Se2": "3 W at 2.51 Å", "S1, S2, S3 and S4": "3 Mo at 2.41 Å"}, "lowest_mixture_of_other_formulas": [{"formula": "Mo3Se4S2", "space_group": "Cmcm", "share_of_atoms": 0.5, "formation_energy_eV_per_atom": -0.834, "structure_is_from": "our own calculations"}, {"formula": "WS2", "space_group": "P6_3/mmc", "share_of_atoms": 0.333, "formation_energy_eV_per_atom": -0.916, "structure_is_from": "the Materials Project"}, {"formula": "MoS2", "space_group": "P6_3/mmc", "share_of_atoms": 0.167, "formation_energy_eV_per_atom": -0.991, "structure_is_from": "the Materials Project"}], "energy_above_that_mixture_meV_per_atom": 41}, "structure": {"cell": {"a": 3.214, "c": 19.592}, "sites": [["W", "1a", 0, 0, 0], ["Mo", "1a", 0, 0, 0.3573], ["Mo", "1b", "1/3", "2/3", 0.6729], ["Se", "1b", "1/3", "2/3", 0.0866], ["Se", "1b", "1/3", "2/3", 0.9134], ["S", "1a", 0, 0, 0.5942], ["S", "1a", 0, 0, 0.7517], ["S", "1b", "1/3", "2/3", 0.2786], ["S", "1b", "1/3", "2/3", 0.436]], "relaxed_in": "r²SCAN+rVV10", "before_relaxation": {"source": "a calculated one from the Alexandria database", "space_group": "P3m1", "cell": {"a": 3.234, "c": 22.469}, "sites": [["W", "1a", 0, 0, 0], ["Mo", "1a", 0, 0, 0.3574], ["Mo", "1b", "1/3", "2/3", 0.676], ["Se", "1b", "1/3", "2/3", 0.0764], ["Se", "1b", "1/3", "2/3", 0.9236], ["S", "1a", 0, 0, 0.607], ["S", "1a", 0, 0, 0.745], ["S", "1b", "1/3", "2/3", 0.2884], ["S", "1b", "1/3", "2/3", 0.4264]]}}, "notes_on_the_results": {"notes": ["DFT reaches this structure both by itself and after a learned potential has taken the relaxation's first steps. No distortion of lower symmetry was looked for, except any that an order of spins or orbitals brings, so the crystal may be unstable against one.", "In a separate calculation of its elastic constants at 0 K, a strain lowered the structure's energy, so it came out mechanically unstable. These values are for it undistorted.", "Through its 6 Se, W shares edges with 6 W. Through its 6 S, each Mo shares edges with 6 Mo.", "The strongest bonds, judged by their lengths, form layers, and the shortest contact between those is S–S at 3.61 Å.", "Another structure of this formula, one from the Materials Project in space group P3m1 too but with its atoms arranged differently, lies 6 meV per atom below the crystal. That structure has a formation energy of −0.852 eV per atom and 18.9 Å³ per atom, and is listed with 9 atoms in its primitive cell. On its own mesh of k-points, that structure's gap is 0.9 eV in r²SCAN+rVV10 (a full calculation, which looks between those k-points, may find it up to 1 eV narrower, or closed).", "No moments survive from a start with parallel spins.", "The band gap is direct, at H. The conduction bands are as low at K, to within 0.01 eV.", "At its size, the gap in r²SCAN+rVV10 is typically 20 to 40% too narrow, by our tests, and can be under half the real one."]}, "run_times": {"relaxation_and_ground_state": ["The learned potential PET-MAD, first guess at the structure, which DFT may not use (9 atoms): 11 s on 4 vCPUs (Intel Xeon).", "r²SCAN+rVV10 single point, 3 runs (9 atoms): from 11 s (144 k-points) to 18 s (98 k-points, spin-polarised) on 4 vCPUs (AMD EPYC), summing to 42 s.", "r²SCAN+rVV10 relaxation, 4 runs (9 atoms): from 11 s (98 k-points, 2 steps) to 24 s (98 k-points, 7 steps) on 4 vCPUs (AMD EPYC), summing to 66 s.", "r²SCAN+rVV10 relaxation (9 atoms, 288 k-points, 2 steps): 8 s on 16 vCPUs (AMD EPYC).", "r²SCAN+rVV10 single point with band energies (9 atoms, 200 k-points, bands at 123 k-points): 12 s on 16 vCPUs (AMD EPYC).", "r²SCAN+rVV10 single point with band energies, 2 runs (9 atoms, 200 k-points): 14 s (bands at 21 k-points) and 16 s (bands at 38 k-points) on 4 vCPUs (AMD EPYC).", "r²SCAN+rVV10+SOC single point with band energies, 2 runs (9 atoms, 144 k-points): 12 s (bands at 11 k-points) and 17 s (with a search for the band edges over many further k-points) on 16 vCPUs (AMD EPYC).", "Together these used 23 vCPU-minutes."]}}